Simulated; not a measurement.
{"formula": "LaRh6Ge4", "space_group": "P-6m2", "property": "surface energy and work function", "of": {"face": "(1 0 -1 0)", "terminations": ["La, with 2 Rh at 1.25 Å beneath it as cut", "Rh, with 2 Ge at 0.83 Å beneath it as cut"]}, "method": {"name": "r²SCAN on a slab", "program": "dft", "known_error": "In our r²SCAN tests, work functions were 0.2 eV too low on average and up to 0.7 (37 faces of 16 crystals), and five elements' mean surface energies within 21% of measurement; compounds' are untested."}, "notes": ["The surface stress is rough: in our test on one face of a metal, it went from 0.8 to 1.9 N/m with the mesh and the thickness.", "The slab's two sides differ, so its energy and stress are their means, and any pair of numbers is in the order of the terminations.", "The slab is bare and stoichiometric. A learned potential (PET-OMat) chose its cut and starting positions, from which r²SCAN relaxed it, with its middle held. A reconstruction may have been missed, and no other thickness was tried."], "structure": {"cell": {"a": 7.175, "c": 3.883}, "sites": [["La", "1a", 0, 0, 0], ["Rh", "3j", 0.5329, 0.4671, 0], ["Rh", "3k", 0.2013, 0.7987, 0.5], ["Ge", "1c", "1/3", "2/3", 0], ["Ge", "3k", 0.7999, 0.2001, 0.5]], "relaxed_in": "r²SCAN", "starting_structure": "a calculated one from the Materials Project", "slab": {"atoms": 22, "thickness_A": 12.4, "surface_cell": {"a": 3.88, "b": 7.17, "gamma": 90.0}}}, "values": {"mean_surface_energy_J_per_m2": 1.92, "work_function_eV": [2.6, 4.48], "mean_tensile_surface_stress_averaged_over_directions_N_per_m": 2.2, "outer_atoms_move_out_from_slab_middle_A": [{"La": -0.35}, {"Rh": -0.19}]}, "ground_state": {"method": "r²SCAN", "program": "dft", "energy_above_hull_meV_per_atom": 0, "magnetic_order": "none"}, "notes_on_the_results": {"notes": ["The cut breaks 21.5 La–Rh (3.17 to 3.61 Å), 14.4 La–Ge (3.15 Å), 14.4 Rh–Rh (2.92 Å) and 10.8 Rh–Ge (2.48 to 2.49 Å) bonds per nm², for the two new faces together.", "Another cut of this face gives 1.85 J/m², as the mean of its two sides."]}, "run_times": {"this_property": ["The learned potential PET-OMat, first guess at the structure, which DFT may not use (11 atoms): 10 s on 4 vCPUs (AMD EPYC).", "The learned potential PET-OMat, screening and relaxations of candidate slabs, 3 runs (at most 112 atoms): from 26 s (1 face) to 3.0 min (11 faces) on 16 vCPUs, summing to 5.2 min.", "r²SCAN relaxation in a fixed cell, 2 runs (cell with vacuum, 5 steps): 51 s (44 atoms, 30 k-points) and 3.1 min (55 atoms, 36 k-points) on 16 vCPUs (AMD EPYC).", "r²SCAN single point (55 atoms, 64 k-points, cell with vacuum): 2.4 min on 16 vCPUs (AMD EPYC).", "r²SCAN single point, 3 runs: from 2.6 min (44 atoms, 56 k-points, cell with vacuum) to 4.4 min (22 atoms, 616 k-points) on 4 vCPUs, summing to 11 min.", "r²SCAN relaxation in a fixed cell, 2 runs (cell with vacuum): 36 s (33 atoms, 36 k-points, 6 steps) and 45 s (22 atoms, 60 k-points, 5 steps) on 16 vCPUs (AMD EPYC).", "r²SCAN single point, 2 runs (cell with vacuum): 28 s (33 atoms, 64 k-points) and 33 s (22 atoms, 112 k-points) on 16 vCPUs (AMD EPYC).", "r²SCAN single point, 2 runs (11 atoms): 41 s (1,088 k-points) and 2.3 min (1,232 k-points) on 4 vCPUs (AMD EPYC).", "Together these used 4.6 vCPU-hours.", "These runs were for 4 cuts of its faces together."]}}